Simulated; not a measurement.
{"formula": "SrRh2SnBi", "space_group": "P4/nmm", "property": "Bader charges", "method": {"name": "r²SCAN, with Bader's analysis of the density", "program": "our DFT code", "known_error": "In our tests on over 100 crystals, our DFT code's and VASP's mean charges of an element differed by 0.01 e in the median, and by about 0.3 e at most, in perchlorates, where our DFT code's match a calculation with all the electrons."}, "notes": ["Sites are numbered by element in the order of the structure's list, and are given only where an element's atoms differ by 0.05 e or more.", "A Bader charge is not an oxidation state: in a salt it's usually smaller, and in an alloy it also counts how the atoms share the space.", "Our own script averages the atoms' charges, and gives any maximum of the density on a bond between two like atoms of a non-metal or metalloid to those atoms.", "Electrons between the atoms, as in an electride, count as an atom's unless the density has a maximum there.", "The values leave out spin–orbit coupling."], "structure": {"origin_choice": 2, "cell": {"a": 4.523, "c": 11.211}, "sites": [["Sr", "2c", 0.25, 0.25, 0.2539], ["Rh", "2a", 0.75, 0.25, 0], ["Rh", "2c", 0.25, 0.25, 0.6251], ["Sn", "2b", 0.75, 0.25, 0.5], ["Bi", "2c", 0.25, 0.25, 0.8668]], "relaxed_in": "r²SCAN", "starting_structure": "a calculated one from the Open Quantum Materials Database"}, "values": {"mean_charges_e": {"Sr": 1.41, "Rh": -0.83, "Sn": 0.28, "Bi": -0.03}, "charges_of_unlike_sites_e": {"Rh1": -0.55, "Rh2": -1.1}, "mean_basin_volumes_Å3": {"Sr": 19.1, "Rh": 23.4, "Sn": 22.1, "Bi": 26.7}}, "ground_state": {"method": "r²SCAN", "program": "our DFT code", "energy_above_hull_meV_per_atom": 56, "magnetic_order": "none"}, "run_times": {"this_property": ["Our DFT code, r²SCAN single point with Bader charges (10 atoms, 512 k-points): 38 s on 4 vCPUs (AMD EPYC)."]}}